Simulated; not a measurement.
{"formula": "AgGeTe3", "space_group": "Cc", "property": "electric field gradients and quadrupole couplings", "method": {"name": "r²SCAN+rVV10", "program": "dft", "known_error": "In our tests on 74 crystals, 83 quadrupole couplings of various elements lay typically 10% from the measured ones, and within 25% four times in five, though small ones can be far off."}, "notes": ["The gradients are for atoms at rest. Vzz is the tensor's principal value of largest size. A coupling is the size of eQVzz/h, for the isotope's tabulated quadrupole moment Q (Stone, IAEA, INDC(NDS)-0833, 2021). A site's number counts its element's sites in the structure's order.", "Spin–orbit coupling is left out, which can move the gradients at and beside Te. In our tests it moved some heavy elements' by next to nothing, and Bi's in Bi₂Se₃ by over half.", "The remaining notes are on the crystal's structure and ground state.", "r²SCAN+rVV10 puts Cu's and Ag's filled d levels too high, so such a compound's gap is typically 0.6 to 1.1 eV too narrow, and can close.", "With spin–orbit coupling a gap in r²SCAN+rVV10 is usually too narrow, so it needn't be nearer the real one than the gap without."], "caution": "The crystal's structure or ground state is in some doubt; see the notes after the results.", "values": {"sites": {"Ag1": {"Vzz_1e21_V_per_m2": 5.65, "asymmetry": 0.39}, "Ag2": {"Vzz_1e21_V_per_m2": -2.92, "asymmetry": 0.54}, "Ge1": {"Vzz_1e21_V_per_m2": -3.84, "asymmetry": 0.5, "Vzz_axis": "towards a neighbouring Te", "isotope": "73Ge", "quadrupole_coupling_size_MHz": 18.2, "highest_NQR_line_MHz": 2.97}, "Ge2": {"Vzz_1e21_V_per_m2": -4.51, "asymmetry": 0.36, "Vzz_axis": "towards a neighbouring Te", "isotope": "73Ge", "quadrupole_coupling_size_MHz": 21.4, "highest_NQR_line_MHz": 3.52}, "Te1": {"Vzz_1e21_V_per_m2": -47.1, "asymmetry": 0.41}, "Te2": {"Vzz_1e21_V_per_m2": -62.8, "asymmetry": 0.42}, "Te3": {"Vzz_1e21_V_per_m2": -49.4, "asymmetry": 0.29}, "Te4": {"Vzz_1e21_V_per_m2": 50.9, "asymmetry": 0.28}, "Te5": {"Vzz_1e21_V_per_m2": 53.2, "asymmetry": 0.11}, "Te6": {"Vzz_1e21_V_per_m2": -62.3, "asymmetry": 0.57}}}, "structure": {"cell": {"a": 7.287, "b": 12.81, "c": 13.409, "beta": 99.98}, "sites": [["Ag", "4a", 0, 0.0179, 0], ["Ag", "4a", 0.1588, 0.1795, 0.2516], ["Ge", "4a", 0.0095, 0.3044, 0.4962], ["Ge", "4a", 0.1515, 0.149, 0.7499], ["Te", "4a", 0.0166, 0.3315, 0.6897], ["Te", "4a", 0.1127, 0.4707, 0.4084], ["Te", "4a", 0.1495, 0.2051, 0.9386], ["Te", "4a", 0.2194, 0.1505, 0.4666], ["Te", "4a", 0.433, 0.4941, 0.6964], ["Te", "4a", 0.4947, 0.1234, 0.7135]], "relaxed_in": "r²SCAN+rVV10", "starting_structure": "a guess, made by putting other elements into another crystal's structure, and relaxing or resizing it with learned potentials"}, "ground_state": {"method": "r²SCAN+rVV10", "program": "dft", "energy_above_hull_meV_per_atom": 3, "magnetic_order": "none"}, "notes_on_the_results": {"notes": ["By Löwdin's projections, Ge1's p orbital along the axis of Vzz holds 0.86 electrons, and the two across it 0.82 each on average; Ge2's p orbital along the axis of Vzz holds 0.86 electrons, and the two across it 0.81 each on average. These counts move charge from anions to cations, so they compare only between sites with like neighbours, and to about 0.03 electron. In our tests an imbalance of under 0.2 electron followed the gradient poorly.", "The remaining notes are on the crystal's structure and ground state.", "The ground state's band edges weren't searched for again with spin–orbit coupling, so its gap with that may be too wide."]}, "run_times": {"this_property": ["r²SCAN+rVV10 single point with electric field gradients (20 atoms, 75 k-points): 39 s on 16 vCPUs (AMD EPYC).", "r²SCAN+rVV10 single point (20 atoms, 75 k-points): 71 s on 16 vCPUs (AMD EPYC).", "Together these used 29 vCPU-minutes."]}}